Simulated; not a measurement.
{"formula": "CrSi2", "space_group": "Fddd", "property": "phonon spectrum", "method": {"name": "harmonic phonons by finite displacements in r²SCAN", "program": "The DFT code for the forces and phonopy 4.13 for the dynamical matrices, with our own scripts for the force constants, their interpolation and the sums", "known_error": "In our tests of r²SCAN on insulators without moments, the highest optical frequency at Γ, without any longitudinal shift, was typically 1.3% from the measured one (91 crystals) and the entropy at 298 K 1.2% (62), with nine in ten within about 6 and 4%, but one soft polar mode was 30% too low. Those tests had phonopy's usual interpolation, and not this one, which hasn't been tested against measurement. It's least sure for the softest sound waves, which it can make too stiff or too soft, and so for the displacements, above all in layers, chains or molecules."}, "notes": ["The force constants are from frozen waves at 10 distinct wavevectors, on a superlattice that is at least 11 Å across.", "The sums over the modes are given whether or not the crystal survives to each temperature, and leave out anharmonicity and thermal expansion.", "An instability between the calculated wavevectors could be missed, as could a weak one to a uniform strain.", "The Debye temperature is that of a Debye spectrum with the same mean frequency, and can lie far from the usual one, which rests on the sound waves.", "Wavevectors q are in the reciprocal axes of the conventional cell. After ≡ comes the shortest equivalent one.", "The remaining notes are on the crystal's structure and ground state.", "r²SCAN puts the magnetic metals Cr, Fe and Co too low in energy beside many of their compounds, so one that has been made can seem unstable, most of all where that element is among its competing phases.", "In an intermetallic compound, boride, carbide or silicide of a transition metal, the gap in r²SCAN can be too wide as well as too narrow."], "caution": "Some of these results are doubtful; see the notes after them.", "structure": {"origin_choice": 2, "cell": {"a": 4.349, "b": 7.585, "c": 8.412}, "sites": [["Cr", "8a", 0.125, 0.125, 0.125], ["Si", "16f", 0.125, 0.4575, 0.125]], "relaxed_in": "r²SCAN", "starting_structure": "a calculated one from the Alexandria database"}, "values": {"has_imaginary_modes": false, "highest_frequency_cm-1": 512, "optical_frequencies_at_gamma_cm-1": [185, 253, 290, 302, 315, 321, 342, 361, 373, 381, 389, 423, 430, 439, 512], "frequencies_at_zone_boundary_cm-1": {"q = (1, 0, 0) ≡ (0, 1, 1)": [166, 166, 271, 271, 281, 281, 291, 291, 302, 302, 363, 363, 374, 374, 424, 424, 471, 471], "q = (0, 0, 1)": [172, 172, 225, 225, 292, 292, 303, 303, 329, 329, 355, 355, 362, 362, 446, 446, 479, 479], "q = (0, 1, 0)": [188, 188, 225, 225, 272, 272, 281, 281, 303, 303, 342, 342, 422, 422, 435, 435, 478, 478], "q = (1/2, 1/2, 1/2)": [207, 212, 229, 238, 275, 284, 294, 301, 308, 333, 347, 362, 396, 403, 411, 428, 447, 495]}, "dispersion_cm-1": {"(ζ, 0, 0)": {"ζ = 0": [0, 0, 0, 185, 253, 290, 302, 315, 321, 342, 361, 373, 381, 389, 423, 430, 439, 512], "ζ = 1/4*": [107, 111, 177, 220, 247, 297, 302, 309, 330, 334, 345, 366, 375, 421, 428, 448, 455, 493], "ζ = 1/2*": [175, 198, 242, 261, 262, 281, 297, 299, 322, 323, 340, 355, 364, 398, 405, 453, 487, 490], "ζ = 3/4*": [175, 207, 233, 254, 275, 281, 301, 313, 315, 317, 351, 373, 375, 378, 380, 407, 478, 506], "ζ = 1": [166, 166, 271, 271, 281, 281, 291, 291, 302, 302, 363, 363, 374, 374, 424, 424, 471, 471]}, "(0, ζ, 0)": {"ζ = 0": [0, 0, 0, 185, 253, 290, 302, 315, 321, 342, 361, 373, 381, 389, 423, 430, 439, 512], "ζ = 1/4*": [60, 66, 90, 188, 262, 289, 309, 322, 330, 343, 353, 372, 380, 384, 422, 436, 437, 509], "ζ = 1/2*": [115, 126, 169, 192, 275, 281, 296, 324, 333, 341, 342, 366, 386, 403, 424, 430, 450, 502], "ζ = 3/4*": [162, 177, 196, 232, 259, 276, 281, 304, 316, 324, 330, 354, 412, 423, 424, 433, 463, 491], "ζ = 1": [188, 188, 225, 225, 272, 272, 281, 281, 303, 303, 342, 342, 422, 422, 435, 435, 478, 478]}, "(0, 0, ζ)": {"ζ = 0": [0, 0, 0, 185, 253, 290, 302, 315, 321, 342, 361, 373, 381, 389, 423, 430, 439, 512], "ζ = 1/4*": [54, 58, 84, 198, 252, 288, 303, 323, 325, 335, 363, 374, 386, 396, 424, 429, 433, 508], "ζ = 1/2*": [104, 112, 165, 218, 261, 279, 300, 319, 333, 335, 359, 373, 400, 408, 415, 422, 446, 499], "ζ = 3/4*": [146, 156, 219, 239, 254, 288, 298, 307, 335, 345, 345, 365, 376, 384, 435, 439, 466, 488], "ζ = 1": [172, 172, 225, 225, 292, 292, 303, 303, 329, 329, 355, 355, 362, 362, 446, 446, 479, 479]}}, "density_of_states": {"bin_width_cm-1": 40, "percent_of_modes": [0, 0, 1, 2, 6, 9, 12, 17, 16, 13, 12, 7, 5]}, "mean_frequency_cm-1": 328, "mean_frequency_by_element_cm-1": {"Cr": 301, "Si": 342}, "debye_temperature_of_the_mean_frequency_K": 629, "widest_gap_cm-1": 0, "zero_point_energy_meV_per_atom": 61.0, "vibrational_free_energy_meV_per_atom": {"50 K": 61, "100 K": 60, "200 K": 54, "298 K": 40, "600 K": -40, "1000 K": -203}, "vibrational_entropy_J_per_K_mol_atoms": {"50 K": 0.2, "100 K": 2.3, "200 K": 9.9, "298 K": 17.2, "600 K": 32.8, "1000 K": 45.1}, "isochoric_heat_capacity_J_per_K_mol_atoms": {"50 K": 0.9, "100 K": 6.2, "200 K": 16.0, "298 K": 20.2, "600 K": 23.6, "1000 K": 24.5}, "isochoric_specific_heat_at_298_K_J_per_g_K": 0.559, "mean_on_site_force_constant_N_per_m": {"Cr": 294, "Si": 209}, "rms_displacement_along_one_axis_at_298_K_Å": {"Cr": 0.049, "Si": 0.06}, "rms_displacement_along_one_axis_at_0_K_Å": {"Cr": 0.034, "Si": 0.044}, "rms_displacement_by_axis_at_298_K_Å": {"Cr": {"a": 0.047, "b": 0.05, "c": 0.05}, "Si": {"a": 0.057, "b": 0.064, "c": 0.06}}}, "measured": ["Measured on CrSi2 (P6222): Debye temperature 793 K (single crystal, from elastic constants, from the single-crystal elastic constants of Nakamura).", "Measured on CrSi2 (P6222): heat capacity 60.37 J/(mol K) (300 K, bulk sample).", "Measured on CrSi2 (P6222): heat capacity 58.8 J/(mol K) (298 K).", "Measured on CrSi2 (P6222): heat capacity 63.6 J/(mol K), or 21.2 J/(K·mol of atoms) (298.15 K).", "Measured on CrSi2 (P6222): highest zone-centre phonon 456 cm⁻¹ (the highest Raman-active mode, at 295 K, by Raman spectroscopy, on a single crystal).", "Measured on CrSi2 (P6422): highest zone-centre phonon 456 cm⁻¹ (single crystal, 295 K, circularly polarised Raman).", "Measured on CrSi2 (P6222): standard entropy 58.6 J/(mol K) (298 K).", "Measured on CrSi2 (P6222): standard entropy 58.6 J/(mol K), or 19.5 J/(K·mol of atoms) (298 K).", "Measured on CrSi2 (P6222): standard entropy 19.47 J/(K·mol of atoms) (298 K)."], "ground_state": {"method": "r²SCAN", "program": "dft", "energy_above_hull_meV_per_atom": 63, "magnetic_order": "none"}, "notes_on_the_results": {"notes": ["For the interpolation, each force constant is shared among its pair's periodic images, with weights that fall as the seventh power of their distance, and the shares are then adjusted to meet Born and Huang's conditions of rotational invariance and zero stress. That leaves the modes at the superlattice's own wavevectors as they were calculated.", "With so small a gap the electrons are smeared by 0.15 eV, as a metal's are, which can put some of them across it.", "The band gap in r²SCAN is too small for Born charges, so the LO–TO splitting is left out near Γ, and the top of each band of modes may be too low. So may the highest frequency, and any gap between the bands may be too wide or not be real.", "The zone's boundary is listed only where a wave doubles the cell. The softest mode there has 78% of its kinetic energy on Cr and 22% on Si. Cr moves furthest.", "The spectrum has no gap wider than 6 cm⁻¹.", "The dispersion's lines are in the reciprocal axes of the conventional cell, and run from Γ up to the wave that doubles the primitive cell. A point with * is interpolated, which is least sure for the lowest branches, and can make a real mode imaginary, or an imaginary one real. Without the LO–TO splitting, its longitudinal modes may be too low at ζ = 0, and any interpolated point is less sure.", "The remaining notes are on the crystal's structure and ground state.", "The crystal lies 63 meV per atom above another structure of this formula, one from the Materials Project in space group I4/mmm.", "Another structure of this formula, a measured one (COD 1532201) in space group P6_422, lies 42 meV per atom below the crystal."]}, "run_times": {"this_property": ["r²SCAN single point, 49 runs: from 7 s (6 atoms, 1,440 k-points) to 11 min (36 atoms, 240 k-points) on 16 vCPUs, summing to 62 min.", "phonopy, phonon spectrum and thermal properties from given force constants (6 atoms): 2 s on 4 vCPUs (AMD EPYC).", "phonopy, phonon spectrum and thermal properties from given force constants (6 atoms): 4 s on 1 vCPU (Intel Xeon).", "phonopy, phonon density of states from given force constants (6 atoms): 2 s on 1 vCPU (Intel Xeon).", "phonopy, phonon dispersion from given force constants (6 atoms): 1 s on 1 vCPU (Intel Xeon).", "Together these used 17 vCPU-hours."]}}